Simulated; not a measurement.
{"formula": "Sr2ZnInO5", "space_group": "Cmc2_1", "property": "a calculation that gave no result", "of": {"calculation": "magnetocrystalline anisotropy", "settings": {"functional": "r2SCAN", "self-consistent": false}}, "method": {"name": "magnetocrystalline anisotropy, for the crystal as relaxed in r²SCAN", "program": "dft"}, "notes": ["The remaining notes are on the crystal's structure and ground state.", "Where the moments lie on non-metals, the gap in r²SCAN can be far narrower than a hybrid functional's.", "r²SCAN can choose the wrong magnetic order, or give one to a crystal that really has none."], "caution": "The crystal's structure or ground state is in some doubt; see the notes after the results.", "structure": {"cell": {"a": 3.423, "b": 13.757, "c": 10.379}, "sites": [["Sr", "4a", 0, 0.1191, 0], ["Sr", "4a", 0, 0.1303, 0.3854], ["Zn", "4a", 0, 0.4903, 0.2047], ["In", "4a", 0, 0.2006, 0.6751], ["O", "4a", 0, 0.0445, 0.6332], ["O", "4a", 0, 0.295, 0.0377], ["O", "4a", 0, 0.3202, 0.3162], ["O", "4a", 0, 0.3569, 0.6946], ["O", "4a", 0, 0.4873, 0.3944]], "relaxed_in": "r²SCAN", "starting_structure": "a calculated one from the Alexandria database"}, "ground_state": {"method": "r²SCAN", "program": "dft", "energy_above_hull_meV_per_atom": 97, "magnetic_order": "ferromagnetic", "kind_of_order_is_decided_in_this_method": false}, "notes_on_the_results": {"notes": ["The anisotropy is not settled, since the spins' response to spin–orbit coupling comes out unstable. An unstable response may be the method's fault, or the calculated collinear order may be no minimum.", "The remaining notes are on the crystal's structure and ground state.", "The magnetic order is undecided, since the lowest states are too close to rank with confidence.", "The gap depends on the order: in r²SCAN and on the same k-points, another state, with opposed spins and no net moment, has a gap that is 0.16 eV wider."]}, "run_times": {"this_calculation": ["r²SCAN single point with force-theorem magnetic anisotropy, stopped by an error, 3 runs (18 atoms, 80 k-points, spin-polarised): 43 s to 2.0 min each on 16 vCPUs, summing to 3.9 min."]}}